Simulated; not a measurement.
{"step": "TiCl4* + AlI2* → AlClI2* + TiCl3*", "face": "Al₃Ti(110)", "about": "Part of a network of reactions for the thermal atomic layer deposition of Al3Ti on itself. The slab was cut from the crystal at rev-vdW-DF2's lattice (a = 3.833, c = 8.610 Å), and is 8.1 Å thick, with its lowest 57% of atoms held and Al outermost. In rev-vdW-DF2 it had the lowest surface energy of 23 endings of 9 low-index faces that aren't polar, each in its smallest cell, at chemical potentials midway between those of the film's equilibria with its two neighbouring solids. In rev-vdW-DF2's tests of this slab with Cl, CO and an adatom, a finer k-mesh than the energies' moved an energy of adsorption by up to 0.03 eV (1.9%), a wider cell (where the site was the same) by 0.007 eV (0.5%), and more held layers by 0.07 eV (4.5%), where the percentages are of those energies' mean size.", "method": "Plane-wave PAW DFT in our DFT code. rev-vdW-DF2 made the structures and vibrations, from starts that learned potentials proposed, and r²SCAN+rVV10, optB88-vdW and RPBE are single points on those structures. optB88-vdW is close kin to rev-vdW-DF2, so their agreement shows little, and RPBE has no dispersion, so it binds large fragments too weakly. A star marks what is adsorbed. Each fragment is alone in its cell on a clean face, where a film that grows is crowded and rough. Energies are electronic, with no zero-point energy unless they say so. The slab is Al66Ti18, with its lowest 48 atoms held, in a cell of 1.40 nm² by 25 Å, with a dipole correction. Its k-mesh is 2×2 shifted for structures and 3×3 shifted for energies, which are extrapolated from a Gaussian smearing of 0.2 eV. Each energy had a search for lower electronic states. rev-vdW-DF2's also tested for a magnet, and the other methods have spin only where it found one. Wavenumbers are with the slab held still, so by the reduced mass the stretch of a bond to one of its atoms is too low, by up to about half where that atom is much the lighter. Reactants and products are each at their lowest found, and apart, from runs that aren't among those timed here. For a metal complex that any cycle doses, a whole silane, H2, O2, O3 and N2O, that is only among the forms in which it lands from the gas. Atoms count as bonded within 1.22 times the sum of their covalent radii plus 0.1 Å, and hollows of different stacking aren't told apart.", "search": "The learned potential PET-MAD began 18 scans and 40 guesses with the bonds half made, and refined the lowest, which it also tried at 24 other places. Another learned potential climbed from 32 copies of the lowest tops. DFT tried 2 of the lowest paths, and a lower one may exist. Moves between sites and conformers are taken to be faster than the step. One calculator jumped between all these structures, which is the likely cause of any warning on its trajectory's energy.", "known_errors": ["Against 15 barriers of small molecules on Ru, Rh, Ir and NiAl, derived from measurements (three are those of functionals that match molecular beams, one of them RPBE), the mean absolute error was 0.41 eV (46% of the mean size) in rev-vdW-DF2, 0.50 (55%) in r²SCAN+rVV10, 0.35 (39%) in optB88-vdW and 0.16 (18%) in RPBE. On average rev-vdW-DF2 put the 7 from the gas 0.56 eV (77%) too low, the 5 splittings on the surface 0.29 eV (31%) too low and the 3 recombinations 0.28 eV (22%) too high. In rev-vdW-DF2, 29 differences between them of over 0.2 eV (0.87 on average) were 58% off, and 86% had the right sign. So rev-vdW-DF2 missed our pass mark (0.2 eV and 25%, with differences under 50% off and 85% right in sign). RPBE met it. Trends between faces are barely tested. No measured case had a halogen, a precursor or a large ligand, or was on Mo or a silicide.", "In all 26 whole reactions that were checked against tabulated enthalpies (of metal halides, carbonyls and RuO₄), all four methods put the way from the gaseous precursor to the film too far uphill, by a mean 1.6 to 1.9 eV a molecule (47% to 57% of the mean size). Their spread doesn't show this error, and how it's shared among the steps is unknown.", "A random 162 steps were searched again on PET-MAD alone, about three times as hard and from another seed. In rev-vdW-DF2 its top was over 0.1 eV lower (about 14% of a typical barrier) in 24, and that much higher in 11. Only 10 of the lower ones were converged saddles that lead to the products, and those were at most 0.5 eV lower.", "As a test of the program alone, VASP made r²SCAN+rVV10 single points on the same structures for 1099 steps of smaller fragments without spin. Its barriers differed from our DFT code's by a mean 0.004 eV (0.6% of their mean size), and by at most 0.03."], "outcome": "The top is a saddle that was converged on DFT's forces, with a negative curvature along its mode. DFT relaxations from its two sides gave the structures before and after it. Those could stop at 0.05 eV/Å, so either may be a shelf and no true minimum.", "top_above_the_reactants_eV": {"rev-vdW-DF2": 0.45, "r²SCAN+rVV10": 0.39, "optB88-vdW": 0.45, "RPBE": 0.55, "range": "0.16 eV, 35% of their mean size (0.06 eV without RPBE)"}, "reaction_energy_eV": {"rev-vdW-DF2": 0.29, "r²SCAN+rVV10": 0.2, "optB88-vdW": 0.29, "RPBE": 0.22, "range": "0.09 eV, 36% of their mean size (0.09 eV without RPBE)", "signs": "agree"}, "rates": {"about": "By transition-state theory, at kT/h over the highest in free energy of the top and the two sides, with no tunnelling, diffusion or count of equivalent paths. Where two fragments meet, a constant is per site, and is to be multiplied by both coverages. The adsorbate's atoms vibrate harmonically on a rigid slab, with imaginary modes and those under 50 cm⁻¹ raised to that, which understates the entropy of what is loosely bound.", "°C": [200, 300, 400], "forward": {"rev-vdW-DF2_zero_point_change_to_the_top_eV": -0.02, "rev-vdW-DF2_prefactor_over_the_top_at_300_°C_per_s": "6.3e+12", "log10_rate_constant_per_s": {"rev-vdW-DF2": [8.1, 9.0, 9.6], "r²SCAN+rVV10": [8.7, 9.5, 10.0], "optB88-vdW": [8.2, 9.0, 9.6], "RPBE": [7.1, 8.1, 8.8], "range": [1.6, 1.4, 1.2], "range_without_RPBE": [0.6, 0.5, 0.4]}}, "backward": {"rev-vdW-DF2_zero_point_change_to_the_top_eV": 0.0, "rev-vdW-DF2_prefactor_over_the_top_at_300_°C_per_s": "1.6e+12", "log10_rate_constant_per_s": {"rev-vdW-DF2": [10.5, 10.8, 11.0], "r²SCAN+rVV10": [10.1, 10.5, 10.8], "optB88-vdW": [10.5, 10.8, 11.0], "RPBE": [8.7, 9.3, 9.7], "range": [1.8, 1.5, 1.3], "range_without_RPBE": [0.4, 0.3, 0.2]}}}, "in_rev-vdW-DF2": {"apart": {"TiCl4*": "Ti to 4 Al and 1 Ti; Cl to 1 Al (×4)", "AlI2*": "Al to 4 Al and 1 Ti; I to 1 Al (×2)", "AlClI2*": "Al to 4 Al and 1 Ti; Cl to 1 Al; I to 1 Al (×2)", "TiCl3*": "Ti to 4 Al and 1 Ti; Cl to 1 Al (×3)"}, "along_the_path": {"before": {"eV_against_the_top_on_the_structures_mesh": -0.4, "parting_Ti1–Cl2_Å": 2.42, "forming_Cl2–Al6_Å": 3.35, "bonded": "Ti to 4 Al and 1 Ti; Cl to 1 Al (×4); Al to 4 Al and 1 Ti; I to 1 Al"}, "top": {"eV_against_the_top_on_the_structures_mesh": 0.0, "parting_Ti1–Cl2_Å": 3.64, "forming_Cl2–Al6_Å": 2.28, "bonded": "Ti to 4 Al and 1 Ti; Cl to 1 Al (×4); Al to 4 Al and 1 Ti; I to 2 Al; I to 1 Al"}, "after": {"eV_against_the_top_on_the_structures_mesh": -0.08, "parting_Ti1–Cl2_Å": 5.28, "forming_Cl2–Al6_Å": 2.2, "bonded": "Ti to 4 Al and 1 Ti; Cl to 1 Al (×3); Al to 4 Al and 1 Ti; I to 1 Al (×2)"}}, "at_the_top": {"bonds_to_the_slab_Å": {"Ti1–Ti(s)": [2.69], "Ti1–Al(s)": [2.83, 2.94, 2.96, 3.09], "Cl2–Al(s)": [2.57], "Cl3–Al(s)": [2.4], "Cl4–Al(s)": [2.35], "Cl5–Al(s)": [2.57], "Al6–Ti(s)": [2.66], "Al6–Al(s)": [2.85, 2.9, 2.9, 3.01], "I7–Al(s)": [3.11, 3.11], "I8–Al(s)": [2.93]}, "own_bonds_Å": {"Ti1–Cl3": 2.39, "Ti1–Cl4": 2.44, "Ti1–Cl5": 2.32, "Cl2–Al6": 2.28, "Al6–I7": 2.74, "Al6–I8": 2.75}, "bader_charge_e": -2.15, "bader_charges_e": {"Ti1": 1.18, "Cl2": -0.85, "Cl3": -0.74, "Cl4": -0.76, "Cl5": -0.7, "Al6": 1.04, "I7": -0.65, "I8": -0.66}, "work_function_eV": {"clean": 4.3, "with_it": 4.76}, "d_band_centre_of_the_bonded_atoms_when_clean_eV": 1.23, "moment_of_the_cell_μB": 0.41, "largest_move_of_a_slab_atom_Å": 0.14, "wavenumbers_cm-1": "6 28 31 51 54 64 72 78 87 94 106 118 122 134 154 159 170 185 229 266 273 286 350 354", "structure_Å": "Ti1 0.00 0.00 1.46; Cl2 -1.42 3.20 2.47; Cl3 1.48 1.64 2.37; Cl4 1.41 -1.76 2.40; Cl5 -1.90 -0.97 2.36; Al6 -3.03 4.40 1.39; I7 -2.89 6.76 2.79; I8 -5.03 3.06 2.72; Ti(s) -0.15 0.11 -1.21; Al(s) -1.58 -2.04 0.05; Al(s) 1.24 2.30 0.08; Al(s) 1.24 -2.13 0.08; Al(s) -1.51 2.30 0.07; Ti(s) -2.89 4.44 -1.27; Al(s) -1.49 6.60 0.02; Al(s) -4.26 2.24 0.01; Al(s) -4.28 6.62 0.00"}}, "doubts": ["Some of these results are doubtful; see the notes after them."], "notes_on_the_results": {"doubts": ["TiCl3* has a moment in r²SCAN+rVV10 that differs from rev-vdW-DF2's by over 2 μB, so that energy may include the slab's own magnetism.", "On a rigid slab the saddle has no imaginary mode, so its lowest one is left out of the rates.", "The top had the program's warning on its electronic state: unconfirmed state."]}, "run_times": ["a search for a fragment's poses with the learned potential PET-MAD (89 atoms): 658 s on 16 vCPUs (AMD EPYC).", "a search for a step's saddles with the learned potential PET-MAD (92 atoms): 1,214 s on 16 vCPUs (AMD EPYC).", "rev-vdW-DF2 search for a saddle and its ends in our DFT code, with the learned potential PET-MAD choosing the steps, 2 runs (92 atoms): 358 to 3,169 s each on 16 vCPUs (Intel Xeon).", "rev-vdW-DF2 relaxation of a slab in our DFT code (84 atoms): 22 s on 16 vCPUs (AMD EPYC).", "rev-vdW-DF2 single point on a slab in our DFT code, with a search for lower electronic states, 3 runs (84 to 92 atoms): 16 to 516 s each on 16 vCPUs (AMD EPYC, Intel Xeon).", "r²SCAN+rVV10 single point on a slab in our DFT code, with a search for lower electronic states, 2 runs (84 to 92 atoms): 87 to 2,498 s each on 16 vCPUs (AMD EPYC, Intel Xeon).", "optB88-vdW single point on a slab in our DFT code, with a search for lower electronic states, 2 runs (84 to 92 atoms): 23 to 183 s each on 16 vCPUs (AMD EPYC, Intel Xeon).", "RPBE single point on a slab in our DFT code, with a search for lower electronic states, 2 runs (84 to 92 atoms): 21 to 108 s each on 16 vCPUs (AMD EPYC).", "searches for saddles and their ends with a learned potential, and not DFT (92 atoms): 40 s on one shared H100.", "rev-vdW-DF2 force constants of an adsorbate by finite differences in our DFT code, 2 runs (92 atoms): 616 to 627 s each on 16 vCPUs (AMD EPYC, Intel Xeon)."]}